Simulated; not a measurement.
{"formula": "KNp2Br6", "space_group": "C2/m", "property": "magnetic ground state among collinear orders", "method": {"name": "r²SCAN+rVV10", "program": "dft", "known_error": "On compounds of Ce, Yb and the actinides in our tests, it told rightly whether a magnet has a net moment or is an antiferromagnet in 29 of 41, and gave moments to 30 of 43 that have no magnetic order."}, "notes": ["The moments are spins alone, and a site's is that within a sphere whose radius is about 0.4 of its atom's shortest bond.", "A partly filled 5f shell has several states in r²SCAN, and a calculation can end in one that is up to 0.1 eV per atom above the lowest, with another gap and another ranking of the magnetic orders. An order of the 5f electrons can distort a crystal far more here than it really does: in our tests it strained a cubic one by 3.5%.", "The moments on neptunium are the spins alone, without the orbital moment, which opposes the spin and is usually as large or larger. The real moments on neptunium, and their order, may be quite different, or they may vanish.", "The fillings of the 5f orbitals in these states weren't compared, so some of the difference between them may not be a coupling of the spins.", "r²SCAN puts the filled 5f levels of neptunium too high and the empty ones too low, so the real gap may be much wider than r²SCAN's, as it was by 1.5 to 2 eV in our tests of three dioxides. Spin–orbit coupling, which is left out, splits the 5f bands of neptunium, and may change the band gap markedly."], "caution": "Some of these results are doubtful; see the notes after them.", "structure": {"cell": {"a": 7.672, "b": 12.391, "c": 7.028, "beta": 92.23}, "sites": [["K", "2a", 0, 0, 0], ["Np", "4h", 0, 0.3459, 0.5], ["Br", "4i", 0.345, 0, 0.7564], ["Br", "8j", 0.1825, 0.1848, 0.2603]], "relaxed_in": "r²SCAN+rVV10", "starting_structure": "a calculated one from the Alexandria database"}, "values": {"magnetic_order": "ferromagnetic", "kind_of_order_is_decided_in_this_method": false, "net_moment_μB_per_formula_unit": 9.0, "magnetisation_T": 0.31, "site_moments_μB": {"Np": 4.0}, "list_of_orders_from_another_structure_or_filling": [{"order": "spins opposed in none of the Np–Np pairs at 3.82 Å, none at 4.51 Å and all at 7.03 Å", "energy_meV_per_magnetic_atom": -109}, {"order": "spins opposed in none of the Np–Np pairs at 3.82 Å, all at 4.51 Å and all at 7.03 Å", "energy_meV_per_magnetic_atom": -1.6}, {"order": "spins opposed in none of the Np–Np pairs at 3.82 Å, all at 4.51 Å and none at 7.03 Å", "energy_meV_per_magnetic_atom": -1.6}, {"order": "parallel spins", "energy_meV_per_magnetic_atom": 0}, {"order": "spins opposed in all of the Np–Np pairs at 3.82 Å, none at 4.51 Å and all at 7.03 Å", "energy_meV_per_magnetic_atom": 143}]}, "ground_state": {"method": "r²SCAN+rVV10", "program": "dft", "energy_above_hull_meV_per_atom": 102}, "notes_on_the_results": {"notes": ["Opposed spins lay about as low or lower in the rougher runs, and that order may not have been relaxed in the structure by which parallel spins then gained, so the kind of order isn't decided.", "By their coarse meshes of k-points, the list's energies can be several meV off.", "The runs in the list of orders had another structure, spin state or filling of the orbitals than the ground state, so their energies don't measure the coupling of its spins.", "The crystal's relaxation began in space group P-31m with 9 atoms in the primitive cell, and didn't keep that symmetry.", "This is the lowest state found from 18 collinear starts. The list's distances and energies, per Np, are from rougher runs with fewer k-points, on one structure close to the final one. With the two compared states relaxed and with the full k-points, the best other state lies 109 meV per Np higher. The list leaves out further states, from +151 up. In the list, the state at +143 is a metal.", "The starting structure's symmetry leaves electrons in a partly filled degenerate level, so strains that split it were tried too, and led to this state.", "Parallel spins gain 304 meV per Np on leaving the crystal's symmetry, under which the electrons share a degenerate level's orbitals equally. That comes from filling some of those orbitals rather than others, together with the distortion, and mostly from the filling if the atoms hardly move.", "Spin–orbit coupling, which the search of orders leaves out, splits an f shell's levels by itself, so the real crystal may gain nothing by distorting.", "Its bands and formation energy have no values with spin–orbit coupling, since the further runs for that didn't find the crystal's gap again, even without the coupling.", "The sizes of their spin moments in μB with the coupling, and in brackets without it, are: Np 3.86 (4.01), net 8.77 (9.00) per formula unit."]}}